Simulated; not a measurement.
{"formula": "InAs", "space_group": "F-43m", "property": "point defect", "of": {"defect": "interstitial Na"}, "method": {"name": "HSE06 supercell at one k-point, with the atoms relaxed from where r²SCAN+rVV10 left them after a search in PBEsol, and corrected for its size, with r²SCAN+rVV10's changes of energy in a larger supercell of 128 atoms", "program": "VASP 6.6.1, with our DFT code for the band gap and the permittivities, and pydefect 0.10.1 for the correction", "known_error": "This sort of defect wasn't checked systematically, but donors' levels deeper than 0.1 eV were 0.3 eV from measured ones on average, and anion vacancies' 0.5 eV; those tests had no larger supercell and no relaxation in the hybrid. This method failed a later check on impurities in Ge, which was that check's only host with a gap under 1 eV. It missed 9 of 19 measured levels, and we allowed at most a fifth. With each missed one put at a band edge, it was off by 31% of the gap on average, and a guess of mid-gap by 24%. That leaves out 11 more, which it hadn't settled or hadn't been run for."}, "notes": ["A shallow level's depth isn't the hybrid's own, since the model takes its mass and permittivity from the study in r²SCAN."], "caution": "Some of these results are doubtful; see the notes after them.", "structure": {"cell": {"a": 6.082}, "sites": [["In", "4a", 0, 0, 0], ["As", "4c", 0.25, 0.25, 0.25]], "relaxed_in": "r²SCAN+rVV10", "starting_structure": "a measured one from the Crystallography Open Database"}, "values": {"host_band_gap_eV": 0.43, "stable_charges": [1, 0], "transition_levels": [{"charges": "+1/0", "above_valence_band_eV": 0.43, "below_conduction_band_eV": 0.0, "kind": "shallow donor"}]}, "ground_state": {"method": "r²SCAN+rVV10", "program": "our DFT code", "energy_above_hull_meV_per_atom": 0, "magnetic_order": "none"}, "notes_on_the_results": {"notes": ["Charges from +1 to −1 were calculated, in a supercell of 54 atoms whose images lie 12.9 Å apart. There, at one mean-value k-point, away from Γ, VASP relaxed eight defect structures with PBEsol, and then, with r²SCAN+rVV10, the best at each charge that the defect held. A relaxation stops, often at its first step in the second functional, once it is predicted to gain under 4 meV more in the first or 8 meV in the second, and that gain is counted. One that runs out of steps may have up to 50 meV left. The size correction (after Kumagai and Oba) uses a static permittivity of 14.9, from our DFT code's perturbation theory with r²SCAN. That functional gives this crystal a direct gap of only 0.15 eV, so the permittivity is a rough one, from a coarse k-mesh that avoids the points of high symmetry.", "VASP then relaxed the perfect cell and two of the defect's structures in HSE06, on the same lattice but without dispersion forces. The perfect cell's atoms hardly moved. The valence-band top is the perfect cell's highest level, moved by r²SCAN's step from its k-point to the true top, and the gap of 0.4 eV is HSE06's by our DFT code.", "With r²SCAN+rVV10, VASP also relaxed the states that are stable or nearly so in a larger supercell, of 128 atoms whose images lie 17.2 Å apart, and corrected them likewise. That changed their energies by −0.01 eV at +1. HSE06 wasn't run in that cell, and its energies at those charges are given the same changes.", "As the Fermi level rises through the gap, the defect's charge goes from +1 to 0. (+1/0) is shallow: no deeper state of its electron was found, and a hydrogen-like model with a calculated band mass of 0.046 free-electron masses binds it by under 0.01 eV. No negative state was found to be stable in the gap.", "Counting from the valence-band top, the study from r²SCAN+rVV10's energies, in the same gap, has (+1/0) shallow, under 0.01 eV from the conduction-band bottom by a hydrogen-like model.", "At a charge of +1, it has 4 As at 2.70 Å and 6 In at 3.12 Å.", "In HSE06 some of the charge is in a band at a charge of 0, so that state is left out.", "The defect's own relaxation in HSE06 gained 0.00 eV at +1.", "These further numbers aren't settled. A state at a charge of 0 isn't counted, since some of the charge is in a band. If it is counted, then by HSE06's own states, at +1 and 0, (+1/0) lies 1.37 eV inside the conduction band. The energy of so spread an electron depends on the cell. At its one k-point, the perfect crystal's lowest empty level lies 1.58 eV above the conduction-band bottom, and the electron gains up to 0.09 eV by exchange with itself.", "Only its likeliest places were calculated, so a lower one may have been missed. With so narrow a gap in r²SCAN the bands are far from parabolic, so the band mass is rough, and so is a shallow level's depth. Only the nearest neighbours are listed, so longer bonds may be left out.", "The functionals r²SCAN+rVV10 and HSE06 agree that this defect can turn positive (a donor level), and that it is stable at a charge of +1 and 0. A level counts here however deep it is, and needn't dope the crystal. The one level that can be compared is (+1/0): r²SCAN+rVV10 and HSE06 make it shallow by the same hydrogen-like model, and differ by 2% of the gap. These results aren't independent: the hybrid starts from r²SCAN+rVV10's structures and spins and tries no other charge, and r²SCAN+rVV10 takes HSE06's band edges. The defect wasn't calculated in DD-RSH-CAM.", "Across a series of dopants between the atoms in this crystal, r²SCAN+rVV10 and HSE06 only partly agree on the trend of the levels that both give as values. Among 6 dopants, 15 pairs of those levels have the same charges and lie at least 5% of the gap apart in some functional, and both put 11 of these pairs in the same order. That leaves out any level that one of them doesn't settle, on which they may agree less. On whether a dopant can turn positive, negative, both or neither anywhere in the gap, they agree for 11 of the 11 whose stable charges both give. DD-RSH-CAM has too few of those levels to be compared.", "The remaining notes are on the crystal's structure and ground state.", "In r²SCAN+rVV10, a gap as narrow as this crystal's is often half the real one, or less."]}, "run_times": {"this_property": ["Our DFT code, r²SCAN single point, 2 runs (2 atoms): 2 s (6×6×6 k-mesh) and 6 s (9×9×9 k-mesh) on 4 vCPUs (AMD EPYC 9R45).", "Our DFT code, r²SCAN single point with band energies, 4 runs (2 atoms, 7×7×7 k-mesh): from 3 s (bands at 2 k-points) to 5 s (bands at 4 k-points) on 4 vCPUs, summing to 16 s.", "Our DFT code, HSE06 single point with band energies, 2 runs (2 atoms, 7×7×7 k-mesh): 5 s (bands at 1 k-point) and 17 s (bands at 2 k-points) on 16 vCPUs (AMD EPYC).", "Our DFT code, r²SCAN DFPT permittivity and Born charges with their ground state (2 atoms, 5×5×5 k-mesh): 16 s on 4 vCPUs (Intel Xeon Platinum 8488C).", "Our DFT code, r²SCAN DFPT Γ-point phonons with their ground state (2 atoms, 5×5×5 k-mesh): 31 s on 4 vCPUs (Intel Xeon Platinum 8259CL).", "pydefect, finite-size charge corrections, 10 runs: 2 to 4 s each on 4 vCPUs (AMD EPYC), summing to 29 s.", "Its runs, timed or not, include those on the perfect crystal, and the semilocal search for the defect's structures."]}}